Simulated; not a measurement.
{"reaction": "BiCl3 + NH3 → BiCl2(NH2) + HCl", "what": "Exchange of Cl in bismuth trichloride with NH3, in the gas", "ligands": {"NH2": "amido"}, "about": "Each species is calculated as one uncharged molecule in vacuum, in its lowest form found, whatever its form in a real solid, liquid or vapour. Molecules are chosen to fill series, and some have never been made.", "series": ["Exchange of Cl in MCl3 with NH3, in the gas", "Exchange of X in BiX3 with NH3, in the gas", "Exchange of Cl in BiCl3 with a co-reactant, in the gas"], "method": {"program": "The DFT code, in Gaussian basis sets, with all electrons and scalar relativity (X2C).", "structures": "Shapes, conformers and spins were searched with the learned potential OrbMol-v2. The lowest few of each spin were then relaxed in PBE0-D3(BJ), which also gave the harmonic vibrations. That used x2c-TZVPPall on C and H, and the energies' basis on other atoms.", "energies": "Single points on those structures, each with a search for lower electronic states, in x2c-TZVPPall (quadruple zeta from K on) with added diffuse functions, and with no counterpoise correction. Open shells are unrestricted, and so is a singlet where that lowers it. Each species has the spin that is lowest in ωB97M-V, which is the main method. ωB97M(2) is a double hybrid.", "CCSD(T)": "On restricted Hartree–Fock orbitals, in x2c-TZVPPall, plus MP2's change on going to x2c-QZVPPall with added diffuse functions. Hf to Hg instead have cc-pwCVTZ-PP and cc-pwCVQZ-PP, with core potentials. The valence is correlated, with any shells just under it, and the rest is frozen. It isn't extrapolated to a complete basis.", "thermal_terms": "An ideal gas at 1 bar, of rigid rotors with PBE0-D3(BJ)'s unscaled harmonic vibrations. The entropy of modes under about 100 cm⁻¹ is damped by Grimme's formula. Only one conformer counts, so entropies and free energies of floppy molecules are rough. All the methods share these terms, and the spin–orbit shift.", "charges_and_bond_orders": "Intrinsic charges and spin populations come from the DFT code's own form of intrinsic atomic orbitals, and bond orders are Wiberg–Mayer indices in similar orbitals.", "spin_orbit_coupling": "Its shift is that of self-consistent two-component PBE0, in a triple-zeta basis with spin–orbit core potentials on heavy atoms. A light degenerate radical has its first-order lowering instead, and a free F, Cl or Br atom has its hydride's shift plus that lowering (an atom's from the DFT code's built-in PBE atom)."}, "check_against_measurements": "This reaction counts as unchecked, as the check had too few cases like it. On 30 measured exchange enthalpies (nearly all the mean, per ligand, of replacing all of a centre's halides, methyls or hydrides with HF or water), ωB97M-V is off by a mean of 5 kJ/mol (11%), and passes the marks that were set beforehand.", "check_of_the_search": "Of 139 random reactions that were searched again, with 2.5 times the effort and other random starts, 0 of 263 species and 2 of 32 saddles came out over 4 kJ/mol lower. The largest fall in a barrier was 41 kJ/mol (13%). The reaction enthalpies moved by a mean of 0.1 kJ/mol (0.04%). That leaves out 1 whose repeat hadn't ended.", "products_less_reactants": {"enthalpy_at_298_K_kJ_per_mol": {"ωB97M-V": 79.7, "PBE0-D3(BJ)": 82.8, "r²SCAN-D4": 82.4, "ωB97M(2)": 77.2, "CCSD(T)": 75.8}, "agreement": "The 5 values agree on its sign. They span 7 kJ/mol, or 9% of ωB97M-V's.", "its_parts_kJ_per_mol": {"ωB97M-V electronic energy": 90.5, "spin–orbit shift": -1.4, "PBE0-D3(BJ) zero-point energy": -10.0, "heating to 298 K": 0.6}, "PBE0-D3(BJ)_entropy_at_298_K_J_per_mol_K": 12, "ωB97M-V_Gibbs_energy_at_1_bar_kJ_per_mol": {"298 K": 76, "500 K": 74, "700 K": 71}, "D3(BJ)_dispersion's_part_of_PBE0's_value_kJ_per_mol": -0.4}, "barrier": {"path": "One step, in the reactant's spin, in which one molecule of the co-reactant binds to the centre, and passes a hydrogen to the leaving ligand's donor atom. No other mechanism was searched, and one may be faster. Any complex of the two reactants isn't calculated here. Where a Lewis acid meets a base such as NH3 or H2O, the barrier from their complex can be higher by 100 kJ/mol or more.", "no_result": "The search ended on a saddle point, at 63 kJ/mol from the separate reactants in ωB97M-V's enthalpy, but there the moving hydrogen is 3.1 Å from the N that it leaves or joins, with almost no bond to it. So that is the top of a whole molecule's turning or parting, and isn't taken as this step's barrier. The transfer itself may have no saddle, or one that was missed."}, "species": [{"species": "BiCl3", "name": "bismuth trichloride", "formula": "BiCl3", "spin": "singlet", "starts_relaxed": {"by the learned potential": 16, "by DFT, until clearly higher": 3}, "in_PBE0-D3(BJ)": {"bonds_to_the_centre": [{"ligand": "Cl", "count": 3, "distances_Å": {"Bi–Cl": 2.422}, "bond_order": 0.85, "relaxed_force_constant_N_per_m": 201, "ligand's_intrinsic_charge_e": -0.38}], "angles_degrees": {"Cl–Bi–Cl": [98]}, "centre's_charge_e": {"intrinsic": 1.15, "Bader": 1.56}, "dipole_moment_D": 3.77, "highest_filled_level_eV": -8.81, "orbital_gap_eV": 6.51, "zero_point_energy_kJ_per_mol": 8.0, "entropy_at_298_K_J_per_mol_K": 348, "strongest_harmonic_infrared_bands_[cm⁻¹,km/mol]": [[103, 2], [119, 4], [329, 142], [354, 18]], "atoms_Å": "Bi 0.000 0.000 0.000; Cl -1.336 1.530 1.320; Cl 0.137 1.334 -2.018; Cl 2.165 0.573 0.924"}}, {"species": "NH3", "name": "ammonia", "formula": "H3N", "smiles": "N", "spin": "singlet"}, {"species": "BiCl2(NH2)", "name": "amidodichlorobismuth", "formula": "H2BiCl2N", "spin": "singlet", "starts_relaxed": {"by the learned potential": 24, "by DFT, until clearly higher": 3}, "in_PBE0-D3(BJ)": {"bonds_to_the_centre": [{"ligand": "Cl", "count": 1, "distances_Å": {"Bi–Cl": 2.455}, "bond_order": 0.79, "relaxed_force_constant_N_per_m": 160, "ligand's_intrinsic_charge_e": -0.43}, {"ligand": "Cl", "count": 1, "distances_Å": {"Bi–Cl": 2.444}, "bond_order": 0.82, "relaxed_force_constant_N_per_m": 141, "ligand's_intrinsic_charge_e": -0.42}, {"ligand": "NH2", "count": 1, "distances_Å": {"Bi–N": 2.105}, "bond_order": 0.93, "relaxed_force_constant_N_per_m": 236, "ligand's_intrinsic_charge_e": -0.33}], "angles_degrees": {"Cl–Bi–Cl": [101], "Cl–Bi–N": [95, 98]}, "centre's_charge_e": {"intrinsic": 1.18, "Bader": 1.55}, "dipole_moment_D": 2.73, "highest_filled_level_eV": -7.99, "orbital_gap_eV": 6.08, "zero_point_energy_kJ_per_mol": 70.6, "entropy_at_298_K_J_per_mol_K": 366, "strongest_harmonic_infrared_bands_[cm⁻¹,km/mol]": [[318, 83], [331, 42], [537, 114], [659, 58], [1544, 23]], "atoms_Å": "Bi 0.000 0.000 0.000; Cl 0.679 -2.232 0.764; Cl 1.709 1.393 1.054; N -1.453 0.370 1.477; H -1.057 0.931 2.224; H -1.785 -0.495 1.890"}}, {"species": "HCl", "name": "hydrogen chloride", "formula": "HCl", "smiles": "Cl", "spin": "singlet"}], "run_times": ["search over shapes, conformers and spins, with the learned potential OrbMol-v2, 4 runs (2 to 6 atoms): 9 to 25 s each on 4 vCPUs (AMD EPYC).", "PBE0-D3(BJ) relaxations and vibrations, in the DFT code, 4 runs (2 to 6 atoms): 4 to 348 s each on 4 vCPUs (AMD EPYC).", "single points in four functionals, with PBE0's charges and bond orders, in the DFT code, 5 runs (2 to 8 atoms): 8 to 94 s each on 4 vCPUs (AMD EPYC).", "PBE0 single points without and with spin–orbit coupling, in the DFT code, 5 runs (2 to 8 atoms): 3 to 12 s each on 4 vCPUs (AMD EPYC).", "CCSD(T) in a triple-zeta basis, and MP2 in a quadruple-zeta one, in the DFT code (4 atoms): 22 s on 8 vCPUs (AMD EPYC).", "CCSD(T) in a triple-zeta basis, and MP2 in a quadruple-zeta one, in the DFT code, 2 runs (2 to 4 atoms): 3 s each on 4 vCPUs (AMD EPYC).", "CCSD(T) in a triple-zeta basis, and MP2 in a quadruple-zeta one, in the DFT code, 2 runs (6 to 8 atoms): 28 to 42 s each on 16 vCPUs (AMD EPYC).", "search for the saddle point, with the learned potential OrbMol-v2 (8 atoms): 130 s on 4 vCPUs (AMD EPYC).", "PBE0-D3(BJ) saddle search and vibrations, in the DFT code (8 atoms): 756 s on 4 vCPUs (AMD EPYC)."]}